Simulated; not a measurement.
{"formula": "Mg4NF5", "space_group": "C2/m", "property": "band gap", "method": {"name": "HSE06, without phonons or spin–orbit coupling, but for the values that name the coupling", "program": "dft", "known_error": "In our tests on 150 semiconductors to which it gave 1 to 4 eV, HSE06 missed the measured gap by 0.3 eV on average, and was up to about 1 eV too narrow in ionic ones."}, "values": {"band_gap_eV": 3.59, "gap_type": "direct", "valence_top_at": "Γ", "conduction_bottom_at": "Γ", "least_direct_gap_eV": 3.59, "band_gap_with_spin_orbit_eV": 3.59}, "structure": {"cell": {"a": 12.768, "b": 3.092, "c": 5.915, "beta": 106.16}, "sites": [["Mg", "4i", 0.1694, 0, 0.1277], ["Mg", "4i", 0.4976, 0, 0.2349], ["N", "2a", 0, 0, 0], ["F", "2c", 0, 0, 0.5], ["F", "4i", 0.3259, 0, 0.1243], ["F", "4i", 0.3325, 0, 0.668]], "relaxed_in": "r²SCAN", "starting_structure": "a calculated one from the Alexandria database"}, "ground_state": {"method": "r²SCAN", "program": "dft", "energy_above_hull_meV_per_atom": 93, "band_gap_eV": 2.71, "magnetic_order": "none"}, "notes_on_the_results": {"notes": ["Spin–orbit coupling doesn't change the gap in r²SCAN on this structure, and so is taken not to change HSE06's."]}, "run_times": {"this_property": ["HSE06 single point with band energies (10 atoms, 96 k-points, bands at 2 k-points): 16 s on 16 vCPUs (AMD EPYC).", "r²SCAN+SOC single point with band energies (10 atoms, 96 k-points, with a search for the band edges over many further k-points): 10 s on 16 vCPUs (AMD EPYC).", "Together these used 6.9 vCPU-minutes.", "Of these, the runs added for a study of the band edges with spin–orbit coupling (methods run: r²SCAN+SOC) used 2.7 vCPU-minutes.", "A calculation may also rest on runs that weren't added for it."]}}